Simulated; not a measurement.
{"formula": "SrBiTaO6", "space_group": "P-31c", "property": "refractive index and optical absorption", "method": {"name": "r²SCAN by independent particles, moved to HSE06's gap, without excitons, local fields, phonons or spin–orbit coupling", "program": "dft", "known_error": "In our tests on 54 crystals with direct gaps over 1.2 eV, it missed the refractive index measured below the gap by 3% on average, while Abbe numbers were about a quarter too high, and absorption near the edge was often only half the measured."}, "notes": ["If p, d or f levels of Bi form a band edge, spin–orbit coupling mixes them, which can brighten a weak or forbidden transition, though not one that parity forbids.", "The onsets share the error of HSE06's gap. In our tests on 25 oxides of early transition metals to which it gave 2 to 4 eV, HSE06 missed the measured gap, mostly an edge of absorption, by 0.4 eV on average, and was usually too wide.", "The remaining notes are on the crystal's structure and ground state.", "The gap in r²SCAN is typically 20 to 30% too narrow, by our tests."], "structure": {"cell": {"a": 5.475, "c": 10.594}, "sites": [["Sr", "2b", 0, 0, 0], ["Bi", "2c", "1/3", "2/3", 0.25], ["Ta", "2d", "2/3", "1/3", 0.25], ["O", "12i", 0.0145, 0.386, 0.6438]], "relaxed_in": "r²SCAN", "starting_structure": "a calculated one from the Alexandria database"}, "values": {"refractive_index_at_long_wavelengths": 2.04, "electronic_permittivity": 4.17, "refractive_index_at_589_nm": 2.13, "refractive_index_at_589_nm_by_polarisation": {"across c": 2.21, "along c": 1.95}, "birefringence_at_long_wavelengths": 0.211, "birefringence_at_589_nm": 0.26, "abbe_number": 15, "onset_of_direct_absorption_at_1_per_μm_eV": 3.3, "onset_above_band_gap_eV": 0.2, "onset_of_direct_absorption_at_10_per_μm_eV": 3.84, "direct_absorption_at_589_nm_per_μm": 0, "efficiency_of_an_ideal_solar_cell_0.5_μm_thick_by_direct_absorption_percent": 2.2}, "ground_state": {"method": "r²SCAN", "program": "dft", "energy_above_hull_meV_per_atom": 80, "magnetic_order": "none"}, "notes_on_the_results": {"notes": ["Every transition is moved up by 0.93 eV, which makes the least direct gap 3.19 eV, as in HSE06. The band gap in HSE06 is 3.09 eV, and without phonons nothing is absorbed between the two.", "The transition across r²SCAN's least direct gap, at Γ, is weak: its Kane energy 2|p|²/m is 0.15 eV, as a mean over polarisations (0.23 across c and 0.00 along c). That is summed over the 2 transitions within about 0.03 eV of the lowest. The first transition at that point whose mean Kane energy is 1 eV or more lies 0.62 eV higher.", "The polarisations' onsets lie close together: their spread, from where one reaches 1 per μm to where all do, is 0.08 eV.", "Up to 10 eV, the mean ε₂, smoothed by 0.1 eV, has peaks of 4.3 at 4.3 eV, 3.6 at 7.0 eV and 6.2 at 7.7 eV.", "Sunlight (AM1.5G) offers 1.4 mA/cm² above the band gap of 3.09 eV, of which a film 500 nm thick on a mirror, with no reflection at its front, absorbs 0.9 by direct transitions. With only the radiative loss of a perfect absorber with that gap, a film's efficiency would be 2.2%."]}, "run_times": {"this_property": ["HSE06 single point with band energies (18 atoms, 48 k-points, bands at 3 k-points): 33 s on 16 vCPUs (AMD EPYC).", "r²SCAN single point with independent-particle optics (18 atoms, 75 k-points, 152 bands, k·p interpolation between the k-points): 75 s on 4 vCPUs (AMD EPYC).", "r²SCAN single point with independent-particle optics (18 atoms, 75 k-points, 1 k-point for the optics, 47 empty bands): 15 s on 4 vCPUs (AMD EPYC).", "Together these used 15 vCPU-minutes."]}}